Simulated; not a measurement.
{"formula": "Rb2Rh(IO3)6", "space_group": "R-3", "property": "refractive index and optical absorption", "method": {"name": "r²SCAN by independent particles, moved to HSE06's gap, without excitons, local fields, phonons or spin–orbit coupling", "program": "dft", "known_error": "We have no test on magnets, and in our tests on 54 other crystals with direct gaps over 1.2 eV, it missed the refractive index measured below the gap by 3% on average."}, "notes": ["Spin–orbit coupling, which is left out, may change the gap and this spectrum.", "The onsets share the error of HSE06's gap. In our one test on a magnet of a 4d or 5d metal HSE06's gap was about 2 eV wider than the measured one, and in 44 magnetic insulators of 3d metals it missed by 0.7 eV on average.", "The remaining notes are on the crystal's structure and ground state.", "The magnetic orders were compared without spin–orbit coupling, which is strong on Rh, and can change which is lowest.", "r²SCAN can choose the wrong magnetic order, or give one to a crystal that really has none."], "caution": "Some of these results are doubtful; see the notes after them.", "structure": {"cell": {"a": 11.422, "c": 11.476}, "sites": [["Rb", "6c", 0, 0, 0.3317], ["Rh", "3a", 0, 0, 0], ["I", "18f", 0.023, 0.414, 0.7743], ["O", "18f", 0.0483, 0.5713, 0.3616], ["O", "18f", 0.0625, 0.5352, 0.1231], ["O", "18f", 0.0872, 0.1605, 0.103]], "relaxed_in": "r²SCAN", "starting_structure": "a guess, made by putting other elements into another crystal's structure, and relaxing or resizing it with learned potentials"}, "values": {"refractive_index_at_long_wavelengths": 2.08, "electronic_permittivity": 4.33, "refractive_index_at_589_nm": 2.18, "refractive_index_at_589_nm_by_polarisation": {"across c": 2.18, "along c": 2.17}, "birefringence_at_long_wavelengths": 0.018, "birefringence_at_589_nm": 0.007, "abbe_number": null, "onset_of_direct_absorption_at_1_per_μm_eV": 1.75, "onset_above_band_gap_eV": 0.01, "onset_of_direct_absorption_at_10_per_μm_eV": 2.96, "direct_absorption_at_589_nm_per_μm": 0.013, "efficiency_of_an_ideal_solar_cell_0.5_μm_thick_by_direct_absorption_percent": 11.9}, "ground_state": {"method": "r²SCAN", "program": "dft", "energy_above_hull_meV_per_atom": 0, "magnetic_order": "antiferromagnetic"}, "notes_on_the_results": {"notes": ["Every transition is moved up by 1.27 eV, which makes the least direct gap 1.74 eV, as in HSE06. That is also its band gap, to within 0.02 eV.", "The transition across r²SCAN's least direct gap is forbidden or nearly so: its Kane energy 2|p|²/m is under 0.01 eV. No transition at that point up to 3.0 eV higher has a mean Kane energy of 1 eV.", "Some polarisation reaches 1 per μm at 1.74 eV, but from 1.79 to 2.29 eV none does, and only at 2.31 eV do they all. By axis, it is first reached at 2.31 eV across c and 1.74 eV along c. In between, the strongest absorption falls back to 0.00 per μm, at 2.19 eV.", "Up to 9 eV, the mean ε₂, smoothed by 0.1 eV, has peaks of 1.2 at 3.0 eV, 6.2 at 6.0 eV and 5.3 at 7.3 eV.", "Light of 589 nm lies above the direct gap, so the index there is the real part of a complex one, which we haven't tested and which can change fast with the wavelength. The mean index rises by 0.1168 from 656 to 486 nm, for an Abbe number of 10.1, which doesn't count, since the crystal absorbs at or near those wavelengths.", "Sunlight (AM1.5G) offers 21.5 mA/cm² above the band gap of 1.73 eV, of which a film 500 nm thick on a mirror, with no reflection at its front, absorbs 9.1. With only the radiative loss of a perfect absorber with that gap, a film's efficiency would be 11.9%. That is as uncertain as the absorption near the edge.", "The shift exceeds the gap that it corrects, so the strength of the absorption near the edge is uncertain. Where that absorption is strong, the index is uncertain too, even at long wavelengths. In a magnet one shift for all transitions is crude, and those within an ion's own shell, which colour many such crystals, are missing. If p, d or f levels of I form a band edge, spin–orbit coupling mixes them, which can brighten a weak or forbidden transition, though not one that parity forbids, and can shrink the spread between polarisations.", "A weaker band lies below the main absorption, and the onset at 1 per μm may be either's.", "The remaining notes are on the crystal's structure and ground state.", "The spins lie 7.6 Å or more apart and hardly couple, so they would be paramagnetic at all but the lowest temperatures.", "The ground state's band edges weren't searched for again with spin–orbit coupling, so its gap with that may be too wide.", "Without a U, the gap in r²SCAN of a compound with moments on an open d shell can be several times too narrow."]}, "run_times": {"this_property": ["HSE06 single point (54 atoms, 2×2×2 k-mesh, spin-polarised): 38 s on 32 vCPUs (Intel Xeon).", "r²SCAN single point with independent-particle optics (54 atoms, 50 k-points, 431 bands, k·p interpolation between the k-points, spin-polarised): 2.9 min on 16 vCPUs (Intel Xeon).", "r²SCAN single point with independent-particle optics (54 atoms, 50 k-points, 1 k-point for the optics, 73 empty bands, spin-polarised): 56 s on 16 vCPUs (AMD EPYC).", "Together these used 81 vCPU-minutes."]}}